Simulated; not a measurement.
{"formula": "MgZr2Ni2", "space_group": "P4/mbm", "property": "Bader charges", "method": {"name": "r²SCAN, with Bader's analysis of the density", "program": "our DFT code", "known_error": "In our tests on over 100 crystals, our DFT code's and VASP's mean charges of an element differed by 0.01 e in the median, and by about 0.3 e at most, in perchlorates, where our DFT code's match a calculation with all the electrons."}, "notes": ["A Bader charge is not an oxidation state: in a salt it's usually smaller, and in an alloy it also counts how the atoms share the space.", "Our own script averages the atoms' charges, and gives any maximum of the density on a bond between two like atoms of a non-metal or metalloid to those atoms.", "Electrons between the atoms, as in an electride, count as an atom's unless the density has a maximum there."], "structure": {"cell": {"a": 7.287, "c": 3.218}, "sites": [["Mg", "2a", 0, 0, 0], ["Zr", "4h", 0.1669, 0.6669, 0.5], ["Ni", "4g", 0.3744, 0.8744, 0]], "relaxed_in": "r²SCAN", "starting_structure": "a calculated one from the Open Quantum Materials Database"}, "values": {"mean_charges_e": {"Mg": 1.42, "Zr": 1.23, "Ni": -1.94}, "mean_basin_volumes_Å3": {"Mg": 7.0, "Zr": 16.4, "Ni": 22.8}}, "ground_state": {"method": "r²SCAN", "program": "our DFT code", "energy_above_hull_meV_per_atom": 0, "magnetic_order": "none"}, "run_times": {"this_property": ["Our DFT code, r²SCAN single point with Bader charges (10 atoms, 500 k-points): 26 s on 4 vCPUs (AMD EPYC)."]}}